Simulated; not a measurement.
{"formula": "InSn4Bi", "space_group": "C2/m", "property": "optical response and colour of a metal", "method": {"name": "r²SCAN", "program": "dft", "known_error": "In our tests on 21 metals, its reflectance near 633 nm missed the measured one by 4 percentage points in the median, but by 19 to 28 in copper, TiN and AuAl₂, and in an earlier test by 38 in VN."}, "notes": ["The spectrum is that of independent particles, without local fields or spin–orbit coupling. The free electrons' damping isn't calculated, but taken as 0.1 eV. The transitions between bands are smeared by 0.1 eV, and their lifetimes, which would smooth peaks and dips, are left out.", "A reflectance is a flat surface's at normal incidence, and the colour is that of its mirror reflection in daylight. They and ε are means over polarisations. The film is free-standing and has that mean ε, and the sunlight is AM1.5G. The sphere is far smaller than the wavelength, and a value for a range is a mean over photon energy.", "The lowest plasmon is taken as the first energy at which ε₁ rises through zero with an ε₂ under 2, or under 5 if that zero is sharp. The strongest peak of energy loss can lie far higher. Over 8 eV ε₁ often grazes zero, so the plasmon can be many eV wide, and another zero could have counted. Its energy hasn't been tested against measurement.", "The remaining notes are on the crystal's structure and ground state.", "r²SCAN puts grey tin, the reference for Sn, about 0.1 eV per atom too far below white tin, the metal (against the real difference in Mehl et al., arXiv:2010.07168). So a metal's formation energy can be about 0.1 eV too high for each Sn atom, as our fit to measured intermetallics also finds, with a wide scatter. That changes its energy above the hull only where elemental Sn is a competing phase."], "caution": "The crystal's structure or ground state is in some doubt; see the notes after the results.", "structure": {"cell": {"a": 9.311, "b": 14.98, "c": 5.389, "beta": 112.99}, "sites": [["In", "4i", 0.1013, 0, 0.3111], ["Sn", "4g", 0, 0.202, 0], ["Sn", "4i", 0.3415, 0, 0.0324], ["Sn", "8j", 0.2203, 0.1718, 0.6852], ["Bi", "4h", 0, 0.3664, 0.5]], "relaxed_in": "r²SCAN", "starting_structure": "a calculated one from the Alexandria database"}, "values": {"unscreened_plasma_energy_of_free_electrons_eV": 5.83, "least_unscreened_plasma_energy_over_polarisations_eV": 5.62, "polarisation_of_plasmon_and_onset": "in the direction in which the crystal conducts best", "lowest_plasmon_eV": 13.13, "interband_onset_eV": null, "reflectance_percent": {"450 nm": 81, "550 nm": 83, "633 nm": 83, "650 nm": 83}, "permittivity_at_633_nm": {"ε1": -34, "ε2": 24}, "interband_ε2": {"0.5 eV": 214, "0.75 eV": 131, "1 eV": 81, "1.25 eV": 55, "1.5 eV": 40, "2 eV": 23, "3 eV": 9.1, "5 eV": 2.4}, "plasmonic_quality_−ε1/ε2_at_633_nm": 1.4, "colour_CIELAB": {"L*": 93, "a*": 0, "b*": 1, "C*": 1}, "sunlight_absorbed_by_an_opaque_piece_percent": 16, "daylight_through_a_10_nm_film_percent": 13, "width_of_hyperbolic_range_eV": 0.0, "absorption_of_a_small_sphere_in_water_um2_per_um3": {"400 to 700 nm": 6.4, "700 to 1350 nm": 1.5}, "mean_interband_ε2_from_800_to_2500_nm": 95}, "ground_state": {"method": "r²SCAN", "program": "dft", "energy_above_hull_meV_per_atom": 204, "magnetic_order": "none"}, "notes_on_the_results": {"notes": ["The free electrons' plasma energy is 5.83 eV (6.2 along c, 5.6 perpendicular to the bc plane and 5.6 along b). The plasmon is given for light polarised in the direction in which the crystal conducts best. With the transitions between bands, the lowest plasmon lies at 13.13 eV, where that polarisation's ε₁ rises through zero and ε₂, with the free electrons' part, is 0.26.", "For light polarised in the direction in which the crystal conducts best, the ε₂ of the transitions between bands is already over 1 at 0.3 eV, the lowest energy that is looked at, so no onset is given. A clear window, in which it stays under 1 just above the plasmon, is looked for only where the plasmon lies under 5 eV.", "At 633 nm, depending on the polarisation, the reflectance runs from 81 to 85%, a contrast of 4 points.", "The absorption of a small sphere of it in water has no strong, clear peak between 0.5 and 5 eV, but rises to 97 μm² per μm³ by 5 eV. The sphere's plasmon needs ε₁ near −3.5 and a small ε₂.", "The remaining notes are on the crystal's structure and ground state.", "Started from a learned potential's guess instead, DFT relaxes the crystal into another form, with space group C2/m and 28.92 Å³ per atom, which is 41 meV per atom lower, and which the energy above the hull doesn't count."]}, "run_times": {"this_property": ["r²SCAN single point with independent-particle optics (12 atoms, 200 k-points, 180 bands, k·p interpolation between the k-points): 70 s on 16 vCPUs (AMD EPYC)."]}}